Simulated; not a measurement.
{"formula": "NaHgNpCl6", "space_group": "P312", "property": "band gap", "method": {"name": "HSE06, without phonons or spin–orbit coupling", "program": "dft", "known_error": "We have no test on such magnets, and in our tests on four magnetic dioxides of actinides HSE06 missed the measured gap by 0.3 eV on average."}, "notes": ["The least direct gap is taken within one spin.", "HSE06 with spin–orbit coupling isn't set up here for magnets.", "Spin–orbit coupling, which is left out, splits a partly filled f shell, and may change this gap markedly.", "The remaining notes are on the crystal's structure and ground state.", "A partly filled 5f shell has several states in r²SCAN, and a calculation can end in one that is up to 0.1 eV per atom above the lowest, with another gap and another ranking of the magnetic orders.", "The ground state's moments on neptunium are the spins alone, without the orbital moments that spin–orbit coupling brings. The real moments on neptunium, and their order, may be quite different, or they may vanish.", "r²SCAN puts the filled 5f levels of neptunium too high and the empty ones too low, so the real gap may be much wider than r²SCAN's, as it was by 1.5 to 2 eV in our tests of three dioxides.", "The ground state's two gaps alone don't show whether spin–orbit coupling has inverted the bands.", "r²SCAN+rVV10 can choose the wrong magnetic order, or give one to a crystal that really has none."], "caution": "The crystal's structure or ground state is in some doubt; see the notes after the results.", "values": {"band_gap_eV": 0.73, "gap_type": "between opposite spins", "valence_top_at": "A", "conduction_bottom_at": "Γ", "least_direct_gap_eV": 1.07, "least_direct_gap_at": "A", "band_gap_with_spin_orbit_eV": null}, "structure": {"cell": {"a": 6.902, "c": 6.098}, "sites": [["Na", "1a", 0, 0, 0], ["Hg", "1d", "1/3", "2/3", 0.5], ["Np", "1e", "2/3", "1/3", 0], ["Cl", "6l", 0.3474, 0.0226, 0.7559]], "relaxed_in": "r²SCAN+rVV10", "starting_structure": "a calculated one from the Alexandria database"}, "ground_state": {"method": "r²SCAN+rVV10", "program": "dft", "energy_above_hull_meV_per_atom": 124, "band_gap_eV": 0.28, "band_gap_with_spin_orbit_eV": 0.17, "magnetic_order": "ferromagnetic"}, "notes_on_the_results": {"notes": ["The valence top is in the majority spin, and the conduction bottom in the other.", "The remaining notes are on the crystal's structure and ground state.", "The crystal's relaxation moved far from the starting structure.", "The crystal's strongest bonds, judged by their lengths, formed layers before its relaxation, and now form a three-dimensional network."]}, "run_times": {"this_property": ["HSE06 single point with band energies, 2 runs (9 atoms, 36 k-points, bands at 5 k-points, spin-polarised): 2.0 to 2.7 min each on 16 vCPUs (Intel Xeon).", "PBEsol+U single point, 2 runs (9 atoms, 12 k-points, spin-polarised): 4 to 30 s each on 4 vCPUs (AMD EPYC).", "PBEsol+U search for the lowest filling of the orbitals (9 atoms, 12 k-points, spin-polarised, light settings): 11 s on 4 vCPUs (AMD EPYC).", "Together these used 78 vCPU-minutes."]}}